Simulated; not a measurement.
{"formula": "C12H14AgN3O3S", "space_group": "Pc", "property": "spin–orbit splittings at the band edges", "method": {"name": "r²SCAN with spin–orbit coupling", "program": "dft", "known_error": "In our tests on 11 semiconductors with no atom heavier than tellurium, r²SCAN's split-off energies were typically 5% under the measured ones (in Carrier and Wei, arXiv:cond-mat/0403409), while its gaps are usually too narrow, and its spin splittings have had only one test against measurement (Sakano et al., arXiv:1205.3005)."}, "notes": ["The bands, and so the gap, were made self-consistent with spin–orbit coupling, with no atom moved.", "Coordinates of k are in the reciprocal axes of the conventional cell.", "The remaining notes are on the crystal's structure and ground state.", "r²SCAN+rVV10 puts Cu's and Ag's filled d levels too high, so such a compound's gap is typically 0.6 to 1.1 eV too narrow, and can close."], "values": {"r²SCAN_gap_without_the_coupling_eV": 1.86, "r²SCAN_gap_with_the_coupling_eV": 1.85, "valence_top_at": "near k = (0.42, 0, 0)", "conduction_bottom_at": "zone-boundary point k = (0.5, 0, 0)", "valence_spin_splitting_meV": 7, "valence_spin_splitting_coefficient_α_eV_Å": 0.05, "conduction_spin_splitting_meV": 0, "conduction_spin_splitting_coefficient_α_eV_Å": "under 0.05"}, "structure": {"cell": {"a": 8.451, "b": 7.373, "c": 12.483, "beta": 124.88}, "sites": [["Ag", "2a", -0.0013, 0.0388, 0.0011], ["C", "2a", 0.268, 0.3189, 0.6356], ["C", "2a", 0.3046, 0.1721, 0.9394], ["C", "2a", 0.346, 0.3579, 0.9612], ["C", "2a", 0.3846, 0.1547, 0.7037], ["C", "2a", 0.3957, 0.1531, 0.2375], ["C", "2a", 0.4572, 0.0472, 1.0005], ["C", "2a", 0.5351, 0.417, 0.0371], ["C", "2a", 0.5844, 0.1594, 0.7919], ["C", "2a", 0.596, 0.1488, 0.3241], ["C", "2a", 0.6463, 0.1076, 0.0771], ["C", "2a", 0.6865, 0.2928, 0.0938], ["C", "2a", 0.7122, 0.3141, 0.3899], ["O", "2a", 0.0462, 0.2627, 0.2922], ["O", "2a", 0.9177, 0.436, 0.7027], ["O", "2a", 0.9773, 0.3496, 0.0809], ["N", "2a", 0.1142, 0.1146, 0.8634], ["N", "2a", 0.2915, 0.0042, 0.1785], ["N", "2a", 0.6883, 0.0106, 0.8516], ["H", "2a", 0.0229, 0.2114, 0.7998], ["H", "2a", 0.0921, -0.0116, 0.8235], ["H", "2a", 0.1883, 0.3028, 0.5296], ["H", "2a", 0.2282, 0.4544, 0.9167], ["H", "2a", 0.1618, 0.3414, 0.6578], ["H", "2a", 0.3584, 0.4391, 0.6636], ["H", "2a", 0.3154, 0.2782, 0.2157], ["H", "2a", 0.425, 0.0969, 0.4856], ["H", "2a", 0.5675, 0.4393, 0.553], ["H", "2a", 0.6633, 0.286, 0.8165], ["H", "2a", 0.6202, 0.4328, 0.3638], ["H", "2a", 0.8137, 0.3383, 0.3636], ["H", "2a", 0.7636, 0.01, 0.1224], ["H", "2a", 0.7973, 0.2992, 0.4961], ["S", "2a", 0.9254, 0.373, 0.1742]], "relaxed_in": "r²SCAN+rVV10", "starting_structure": "a measured one from the Crystallography Open Database"}, "ground_state": {"method": "r²SCAN+rVV10", "program": "dft", "energy_above_hull_meV_per_atom": 204, "magnetic_order": "none"}, "notes_on_the_results": {"notes": ["Without the coupling, neither edge is a threefold level that lies clear of the other bands, so no split-off energy is given.", "Spins at the valence edge: the band's two branches lie 7.3 meV apart. The edge lies 0.076 Å⁻¹ from the zone-boundary point k = (0.5, 0, 0), where time reversal makes them meet, and 1.2 meV higher than the band there. Near that point they part by 2αk, with a linear coefficient α of 0.05 eV Å roughly along [3 0 1] and next to nothing across it. The spins keep mostly to one axis, along [0 1 0]. Their component along it makes up 100% of their squared length, with each direction of k weighted by its splitting squared. Rashba's pattern makes up 53% of the spins' squared length, with the same weights.", "Spins at the conduction edge: the band's two branches lie within 1 meV of each other. Near the zone-boundary point k = (0.5, 0, 0) they have no splitting that is linear in k, or one with a coefficient under 0.05 eV Å. The fit gives about 0.043, which is too small to be resolved here.", "The remaining notes are on the crystal's structure and ground state.", "Its volume ends 6% smaller than in the measured structure from which it began. The calculation leaves out thermal and zero-point expansion."]}, "run_times": {"this_property": ["r²SCAN single point, 2 runs (68 atoms): 13 s (18 k-points) and 31 s (75 k-points) on 16 vCPUs (AMD EPYC).", "r²SCAN single point with band energies, 3 runs (68 atoms, 18 k-points): from 15 s (bands at 10 k-points) to 36 s (bands at 31 k-points) on 16 vCPUs (AMD EPYC), summing to 84 s.", "r²SCAN+SOC single point with band energies (68 atoms, 18 k-points, with a search for the band edges over many further k-points): 2.6 min on 16 vCPUs (AMD EPYC).", "Together these used 76 vCPU-minutes."]}}